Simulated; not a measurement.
{"formula": "La8IrPt2C", "space_group": "P2/m", "property": "Mössbauer parameters", "of": {"nucleus": "193Ir"}, "method": {"name": "r²SCAN", "program": "dft", "known_error": "These runs use's own PAW data, which differ from the ground state's."}, "notes": ["Spin–orbit coupling is left out, which can move the gradients at and beside Ir and Pt. In our tests it moved some heavy elements' by next to nothing, and Bi's in Bi₂Se₃ by over half.", "Where the asymmetry is near 1, the signs and Vzz's axis say little."], "values": {"sites": {"Ir": {"isomer_shift_mm_per_s": 3.68, "quadrupole_splitting_mm_per_s": 1.16, "Vzz_1e21_V_per_m2": 6.69, "asymmetry": 0.88, "Vzz_axis": "along b"}}}, "structure": {"cell": {"a": 6.764, "b": 8.347, "c": 6.907, "beta": 91.3}, "sites": [["La", "2m", 0.2774, 0, 0.3242], ["La", "2n", 0.2648, 0.5, 0.2982], ["La", "4o", 0.2067, 0.2695, 0.8343], ["Ir", "1a", 0, 0, 0], ["Pt", "2l", 0.5, 0.2574, 0.5], ["C", "1b", 0, 0.5, 0]], "relaxed_in": "r²SCAN", "starting_structure": "a calculated one from the Alexandria database"}, "ground_state": {"method": "r²SCAN", "program": "dft", "energy_above_hull_meV_per_atom": 84, "magnetic_order": "none"}, "notes_on_the_results": {"notes": ["The parameters are for atoms at rest. Velocities are for the γ ray of 73 keV. The splitting has the sign of eQVzz, for the ground level's tabulated quadrupole moment Q of +751 mb (Stone, IAEA, INDC(NDS)-0833, 2021).", "By Löwdin's projections in the DFT code, Ir's d orbitals hold 8.07 electrons, and dxy + dx²−y² − (dxz + dyz)/2 − dz² is +0.02, with z along the axis of Vzz. These counts move charge from anions to cations, so they compare only between sites with like neighbours, and to about 0.03 electron. A positive imbalance makes Vzz more positive, but uneven p orbitals, which aren't counted, often outweigh it.", "The isomer shift is against Ir metal, from the density at the nucleus by a straight line that is fitted to the measured shifts of 7 sites. So few sites make the known error itself unsure, and five of them are complex ions, which we calculated in salts of our own choice."]}, "run_times": {"this_property": ["r²SCAN single point with electric field gradients (12 atoms, 490 k-points): 2.4 min on 4 vCPUs (Intel Xeon).", "r²SCAN single point with electric field gradients on a coarser k-mesh as a check (12 atoms, 240 k-points): 59 s on 4 vCPUs (Intel Xeon).", "r²SCAN single point (12 atoms, 240 k-points): 36 s on 16 vCPUs (Intel Xeon).", "Together these used 23 vCPU-minutes."]}}